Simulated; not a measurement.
{"formula": "LaAlO3", "space_group": "Pm-3m", "property": "vacancy", "of": {"defect": "O vacancy", "charge": 0}, "method": {"name": "r²SCAN supercell, relaxed in a fixed cell", "program": "dft", "known_error": "In 25 pure metals the vacancy's energy was 0.3 eV from the measured one on average and up to 1.1 eV off, and O's in twelve oxides 0.8 eV and up to 1.9; no alloy or metallic compound was checked, and of magnetic compounds only two oxides, whose O vacancies were 0.3 and 0.9 eV too high."}, "notes": ["It is in a supercell of 80 atoms that repeats every 10.7 Å.", "In the compound the chemical potential of O is at most its element's, and wherever it is lower, the vacancy costs less by as much.", "Only the neutral defect was calculated, though in a crystal with a gap a charged one may cost less.", "The remaining notes are on the crystal's structure and ground state.", "A measured crystal that otherwise matches it is reported with a distortion to a lower symmetry, which the calculated one lacks.", "The gap in r²SCAN is typically 20 to 30% too narrow, by our tests."], "caution": "Some of these results are doubtful; see the notes after them.", "values": {"formation_energy_with_its_atom_put_in_its_element_eV": 6.65, "the_same_with_no_atom_moved_eV": 6.68, "element_as": "O₂ molecules", "change_of_net_moment_muB": 0.0}, "structure": {"cell": {"a": 3.787}, "sites": [["La", "1a", 0, 0, 0], ["Al", "1b", 0.5, 0.5, 0.5], ["O", "3c", 0, 0.5, 0.5]], "relaxed_in": "r²SCAN", "starting_structure": "a calculated one from the Materials Project"}, "ground_state": {"method": "r²SCAN", "program": "dft", "energy_above_hull_meV_per_atom": 0, "magnetic_order": "none"}, "notes_on_the_results": {"notes": ["Relaxing moves the nearest atoms: 2 Al by 0.01 Å outwards on average.", "The crystal's gap in r²SCAN is 4.02 eV, and the vacancy leaves 2.0 electrons in it, about 2.6 eV above the valence band.", "A learned potential (PET-OMat) finds the crystal itself ready to distort, which may be its own error, so DFT started from the undistorted crystal. Other minima weren't looked for, and one may be lower."]}, "run_times": {"this_property": ["The learned potential PET-OMat, relaxations of a supercell with a vacancy (79 atoms, 1 defect position): 19 s on 16 vCPUs (Intel Xeon).", "r²SCAN relaxation in a fixed cell, 2 runs (2×2×2 k-mesh): 50 s (79 atoms, 6 steps) and 69 s (80 atoms, 3 steps) on 16 vCPUs (AMD EPYC).", "r²SCAN single point, 3 runs (79 atoms): from 10 s (16 k-points) to 24 s (2×2×2 k-mesh, spin-polarised) on 16 vCPUs (AMD EPYC), summing to 56 s.", "r²SCAN single point, 3 runs: from 1 s (5 atoms, 128 k-points) to 28 s (79 atoms, 2×2×2 k-mesh) on 4 vCPUs (AMD EPYC), summing to 31 s.", "Together these used 54 vCPU-minutes.", "Its runs, timed or not, include those on the perfect crystal, but not any shared ones behind its element's energy."]}}